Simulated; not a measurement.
{"formula": "Rb2Ce2Fe4O9", "space_group": "Cmmm", "property": "band gap", "method": {"name": "HSE06, without phonons or spin–orbit coupling", "program": "dft", "known_error": "In our tests on 44 magnetic insulators of 3d metals, HSE06 missed the measured gap, mostly an edge of absorption, by 0.7 eV on average, and was usually too wide."}, "notes": ["Whether the gap is direct is judged in the zone of the magnetic cell, which is twice as large as the crystal's primitive cell and folds its bands.", "HSE06 can hold up moments and open a false gap in a compound that is really a metal, as many with one d electron or a mixed valence are.", "The remaining notes are on the crystal's structure and ground state.", "r²SCAN+U can choose the wrong magnetic order, or give one to a crystal that really has none."], "caution": "The crystal's structure or ground state is in some doubt; see the notes after the results.", "structure": {"cell": {"a": 7.895, "b": 15.548, "c": 3.955}, "sites": [["Rb", "4g", 0.2442, 0, 0], ["Ce", "4e", 0.25, 0.25, 0], ["Fe", "4j", 0, 0.1405, 0.5], ["Fe", "4j", 0, 0.3793, 0.5], ["O", "2c", 0.5, 0, 0.5], ["O", "4i", 0, 0.1523, 0], ["O", "4i", 0, 0.346, 0], ["O", "8q", 0.2524, 0.1536, 0.5]], "relaxed_in": "r²SCAN+U (U = 1 eV on Ce and 2.5 eV on Fe)", "starting_structure": "a calculated one from the Alexandria database"}, "values": {"band_gap_eV": 1.32, "gap_type": "direct", "least_direct_gap_eV": 1.32, "sizes_of_the_largest_moments_within_atomic_spheres_μB": {"Fe": 3.79, "Ce": 0.92}}, "ground_state": {"method": "r²SCAN+U", "program": "dft", "energy_above_hull_meV_per_atom": 58, "band_gap_eV": 0.25, "magnetic_order": "antiferromagnetic"}, "notes_on_the_results": {"notes": ["The remaining notes are on the crystal's structure and ground state.", "One structure of this formula that might lie lower, Rb₂Ce₂Fe₄O₉ (from the Materials Project, a second form in space group Cmmm, with 17 atoms in its primitive cell), went uncalculated, so the energy above the hull may be too low.", "The lowest calculated mixture of competing phases rests on the fitted energy of Fe, with which that metal's compounds are usually off by 0.1 eV for each of its atoms, and seldom by over 0.3. Alloys and other metal-rich compounds of Fe are left out in r²SCAN+U, and one of them might lower the mixture.", "An order of the f orbitals shifts atoms by up to 0.02 Å, which is averaged out in the structure that is given."]}, "run_times": {"this_property": ["HSE06 single point with band energies, 2 runs (34 atoms, 18 k-points, bands at 5 k-points, spin-polarised): 25 to 26 min each on 32 vCPUs (AMD EPYC)."]}}